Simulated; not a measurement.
{"formula": "ScHf2Zr", "space_group": "Imm2", "property": "plasma frequency and Fermi velocity", "method": {"name": "r²SCAN", "program": "The DFT code and BoltzTraP2 26.3.1", "known_error": "In our tests on 28 metals, its plasma frequencies missed the measured ones by 13% in the median and were mostly too high, most of all in the magnets Fe and FeSn, at 1.7 and 2.6 times the measured."}, "notes": ["BoltzTraP2 interpolated the bands from 372 irreducible k-points. The sums over the Fermi surface are at 300 K, without spin–orbit coupling. The plasma frequency is Drude's, unscreened. All electrons are taken to have one mean free path λ, which isn't calculated. Correlations that make electrons heavier are left out."], "structure": {"cell": {"a": 3.231, "b": 10.14, "c": 5.607}, "sites": [["Sc", "2a", 0, 0, 0], ["Hf", "4d", 0, 0.2506, 0.3294], ["Zr", "2b", 0, 0.5, 0.9953]], "relaxed_in": "r²SCAN", "starting_structure": "a calculated one from the Alexandria database"}, "values": {"plasma_frequency_eV": 3.07, "rms_fermi_velocity_1e5_m_per_s": 3.67, "resistivity_times_mean_free_path_1e-16_ohm_m2": 20.0, "lowest_plasma_frequency_eV": 2.46, "highest_plasma_frequency_eV": 3.65, "resistivity_times_mean_free_path_along_best_axis_1e-16_ohm_m2": 14.3, "resistivity_times_mean_free_path_along_worst_axis_1e-16_ohm_m2": 29.6}, "ground_state": {"method": "r²SCAN", "program": "dft", "energy_above_hull_meV_per_atom": 17, "magnetic_order": "none"}, "notes_on_the_results": {"notes": ["The plasma frequency is 3.65 eV along a, 2.98 along c and 2.46 along b, with a root mean square of 3.07. On their own k-mesh, these sums have 0.62 states per eV and atom at the Fermi level.", "The resistivity times λ is 14.3 × 10⁻¹⁶ Ω m² along a, 21.7 along c and 29.6 along b, with a harmonic mean of 20.0."]}, "run_times": {"this_property": ["r²SCAN single point with band energies, 3 runs (4 atoms, 480 k-points): from 15 s (bands at 130 k-points) to 35 s (bands at 372 k-points) on 4 vCPUs (AMD EPYC), summing to 76 s.", "BoltzTraP2, band interpolation and Boltzmann transport, 2 runs (4 atoms): 4 s (5 bands, 130 irreducible k-points) and 5 s (6 bands, 372 irreducible k-points) on 4 vCPUs (Intel Xeon).", "Together these used 5.7 vCPU-minutes."]}}